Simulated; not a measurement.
{"formula": "CaYAgTe2S", "space_group": "Cmcm", "property": "electric field gradients and quadrupole couplings", "method": {"name": "r²SCAN+rVV10", "program": "dft", "known_error": "In our tests on 74 crystals, 83 quadrupole couplings of various elements lay typically 10% from the measured ones, and within 25% four times in five, though small ones can be far off."}, "notes": ["The gradients are for atoms at rest. Vzz is the tensor's principal value of largest size. A coupling is the size of eQVzz/h, for the isotope's tabulated quadrupole moment Q (Stone, IAEA, INDC(NDS)-0833, 2021).", "Spin–orbit coupling is left out, which can move the gradients at and beside Te. In our tests it moved some heavy elements' by next to nothing, and Bi's in Bi₂Se₃ by over half.", "The remaining notes are on the crystal's structure and ground state.", "r²SCAN+rVV10 puts Cu's and Ag's filled d levels too high, so such a compound's gap is typically 0.6 to 1.1 eV too narrow, and can close.", "With spin–orbit coupling a gap in r²SCAN+rVV10 is usually too narrow, so it needn't be nearer the real one than the gap without."], "caution": "Some of these results are doubtful; see the notes after them.", "values": {"sites": {"Ag": {"Vzz_1e21_V_per_m2": -0.23, "asymmetry": 0.58}, "Ca": {"Vzz_1e21_V_per_m2": -0.71, "asymmetry": 0.1, "isotope": "43Ca", "quadrupole_coupling_size_MHz": 0.698, "highest_NQR_line_MHz": 0.149}, "Y": {"Vzz_1e21_V_per_m2": -1.67, "asymmetry": 0.82}, "Te": {"Vzz_1e21_V_per_m2": 14.6, "asymmetry": 0.12}, "S": {"Vzz_1e21_V_per_m2": 4.09, "asymmetry": 1.0, "isotope": "33S", "quadrupole_coupling_size_MHz": 6.87, "highest_NQR_line_MHz": 3.97}}}, "structure": {"cell": {"a": 4.258, "b": 14.173, "c": 10.429}, "sites": [["Ag", "4c", 0, 0.4839, 0.25], ["Ca", "4c", 0, 0.7264, 0.25], ["Y", "4a", 0, 0, 0], ["Te", "8f", 0, 0.3492, 0.0592], ["S", "4c", 0, 0.0843, 0.25]], "relaxed_in": "r²SCAN+rVV10", "starting_structure": "a calculated one from the Open Quantum Materials Database"}, "ground_state": {"method": "r²SCAN+rVV10", "program": "dft", "energy_above_hull_meV_per_atom": 92, "magnetic_order": "none"}, "notes_on_the_results": {"notes": ["By Löwdin's projections, S's p orbital along the axis of Vzz holds 1.60 electrons, and the two across it 1.66 each on average. These counts move charge from anions to cations, so they compare only between sites with like neighbours, and to about 0.03 electron. In our tests an imbalance of under 0.2 electron followed the gradient poorly.", "Where the asymmetry is near 1, Vzz's sign and axis say little."]}, "run_times": {"this_property": ["r²SCAN+rVV10 single point with electric field gradients (12 atoms, 144 k-points): 15 s on 4 vCPUs (AMD EPYC).", "r²SCAN+rVV10 single point (12 atoms, 144 k-points): 20 s on 4 vCPUs (AMD EPYC).", "Together these used 2.3 vCPU-minutes."]}}